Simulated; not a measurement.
{"formula": "CeCu2Si2", "space_group": "I4/mmm", "property": "relaxed structure and ground state", "method": {"name": "RPBE", "program": "dft", "in_general": "The crystal is relaxed with density functional theory in a plane-wave PAW code, using RPBE, a GGA functional, with spin. DFT starts from a learned potential's guess (PET-MAD or PET-OMat) where that lies near the starting structure, and from the starting structure too where the guess goes far. A few collinear magnetic orders are tried wherever a moment survives, and the relaxation keeps the starting symmetry unless such an order lowers it. All this is at 0 K, for perfectly ordered crystals, without zero-point energy, spin–orbit coupling, a Hubbard U or long-range dispersion forces."}, "notes": ["Ce's 4f electrons are in the valence. Functionals often place such levels poorly, and we haven't tested RPBE on them."], "values": {"volume_Å3_per_atom": 16.83, "density_g_per_cm3": 6.38, "formation_energy_eV_per_atom": -0.566, "band_gap_eV": 0.0, "magnetic_order": "antiferromagnetic", "net_spin_moment_μB_per_formula_unit": 0.0, "largest_atomic_spin_moment_μB": 0.45}, "structure": {"cell": {"a": 4.117, "c": 9.93}, "sites": [["Ce", "2a", 0, 0, 0], ["Cu", "4d", 0, 0.5, 0.25], ["Si", "4e", 0, 0, 0.3799]], "relaxed_in": "RPBE", "starting_structure": "a measured one from the Crystallography Open Database", "before_relaxation": {"space_group": "I4/mmm", "cell": {"a": 4.092, "c": 9.91}, "sites": [["Ce", "2a", 0, 0, 0], ["Cu", "4d", 0, 0.5, 0.25], ["Si", "4e", 0, 0, 0.3794]]}}, "measured": ["Measured at 198 K: a = 4.092 Å and c = 9.910 Å (Cao et al., Crystal Growth & Design, 2011; COD 4500157). The relaxed volume is 1.4% larger. In the measured cell, the relaxed fractional coordinates put every atom within 0.01 Å of its measured place."], "notes_on_the_results": {"notes": ["Relaxed CeCu₂Si₂: space group I4/mmm, 5 atoms in the primitive cell, 16.83 Å³ per atom, 6.38 g/cm³", "Neighbours: Ce has 8 Si at 3.15 Å and 8 Cu at 3.23 Å [2 more Si at 3.77 Å]. Cu has 4 Si at 2.43 Å, 4 Cu at 2.91 Å and 4 Ce at 3.23 Å. Si has 1 Si at 2.39 Å, 4 Cu at 2.43 Å and 4 Ce at 3.15 Å [1 more Ce at 3.77 Å].", "Formation energy: −0.566 eV per atom, from fcc Ce (space group Fm-3m), fcc Cu (space group Fm-3m) and Si (space group Fd-3m).", "Magnetism: undecided, since the lowest states are too close to rank with confidence. One has a net moment of 0.4 μB per formula unit, and the results here are for another, which is antiferromagnetic, with no net moment. Spins are parallel out to 4.12 Å, and opposed in all of the Ce–Ce pairs at 5.76 Å and in none at 5.82 Å. The spins form alternating (001) layers, 5.0 Å apart. The moments within atomic spheres, whose radii are about 0.4 of each atom's shortest bond and so grow with it, are Ce ±0.45 μB. DFT often gives a metal weak moments that the real one lacks, so these may not be real.", "This is the lowest state found from five collinear starts. On the structure relaxed from parallel spins, rougher runs with fewer k-points give the states these energies in meV per Ce, by the share of Ce–Ce pairs that are opposed: this order (none at 4.11 Å and all at 5.76 Å), −2.9; half at 4.11 Å and half at 5.76 Å, −2.7; no moments, −0.8; all at 4.11 Å and half at 5.76 Å (0.3 μB on Ce), −0.5; parallel, 0. With each relaxed and with the full k-points, this state lies 3.6 meV per Ce below parallel spins.", "Band gap (RPBE): none, so it is a metal. The density of states at the Fermi level, averaged over about 0.1 eV, is 0.94 per eV per atom."]}, "run_times": {"this_calculation": ["RPBE single point, 15 runs: from 3 s (5 atoms, 400 k-points, light settings) to 82 s (10 atoms, 576 k-points, spin-polarised) on 4 vCPUs, summing to 8.3 min.", "RPBE single point, 2 runs (5 atoms, spin-polarised): 37 s (1,152 k-points) and 49 s (1,125 k-points) on 16 vCPUs (AMD EPYC).", "RPBE relaxation, 2 runs (5 atoms): 17 s (1,152 k-points, 4 steps) and 75 s (512 k-points, spin-polarised, 5 steps) on 4 vCPUs.", "RPBE relaxation (10 atoms, 576 k-points, spin-polarised, 4 steps): 33 s on 16 vCPUs (AMD EPYC).", "RPBE single point with band energies (10 atoms, 576 k-points, bands at 144 k-points, spin-polarised): 21 s on 16 vCPUs (AMD EPYC).", "Together these used 77 vCPU-minutes."]}}